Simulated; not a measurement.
{"formula": "EuNiGe2", "space_group": "Cmcm", "property": "surface energy and work function", "of": {"face": "(1 1 0)", "termination": "Eu, with Ge at 0.59 Å beneath it as cut"}, "method": {"name": "r²SCAN on a slab", "program": "dft", "known_error": "In our r²SCAN tests on four faces of Fe and Ni, work functions were 0.25 to 1.0 eV too low, and Fe's mean surface energy matched measurement; other magnets' are untested."}, "notes": ["The slab was started in the crystal's magnetic order, and no other was tried at the face.", "The surface stress is rough: in our test on one face of a metal, it went from 0.8 to 1.9 N/m with the mesh and the thickness.", "The moments are sizes, for each element's outermost atoms, however deep those lie. Each is within a sphere whose radius is about 0.4 of its atom's shortest bond, so a change in that bond at the face changes the value by that alone.", "The cut breaks 22.1 Eu–Ge (3.18 to 3.33 Å), 11.1 Eu–Ni (3.23 Å) and 5.5 Ni–Ge (2.43 Å) bonds per nm², for the two new faces together.", "The slab is bare and stoichiometric. A learned potential (PET-OMat) chose its cut and starting positions, from which r²SCAN relaxed it. A reconstruction may have been missed, and no other thickness was tried.", "The remaining notes are on the crystal's structure and ground state.", "r²SCAN puts Eu's filled 4f levels too high, which narrows the gap of a compound of divalent Eu or closes it, and its volume can be 5% too small. It also binds trivalent Eu too weakly, by about 0.6 eV for each Eu atom beyond its usual error, in our test against measurement.", "r²SCAN can choose the wrong magnetic order in a metal."], "values": {"surface_energy_J_per_m2": 1.07, "work_function_eV": 2.99, "tensile_surface_stress_averaged_over_directions_N_per_m": 1.3, "outer_atoms_move_out_from_slab_middle_A": {"Eu": -0.13}, "moment_within_spheres_of_topmost_atoms_μB": {"Eu": 6.82}, "their_moment_within_spheres_in_the_crystal_μB": {"Eu": 6.72}}, "structure": {"cell": {"a": 4.279, "b": 16.82, "c": 4.162}, "sites": [["Eu", "4c", 0, 0.1082, 0.25], ["Ni", "4c", 0, 0.318, 0.25], ["Ge", "4c", 0, 0.4564, 0.25], ["Ge", "4c", 0, 0.75, 0.25]], "relaxed_in": "r²SCAN", "starting_structure": "a calculated one from the Materials Project", "slab": {"atoms": 48, "thickness_A": 12.4, "surface_cell": {"a": 8.32, "b": 8.68, "gamma": 90.0}}}, "ground_state": {"method": "r²SCAN", "program": "dft", "energy_above_hull_meV_per_atom": 0, "magnetic_order": "antiferromagnetic"}, "run_times": {"this_property": ["The learned potential PET-OMat, first guess at the structure, which DFT may not use (16 atoms): 6 s on 4 vCPUs (Intel Xeon).", "The learned potential PET-OMat, screening and relaxations of candidate slabs, 4 runs (at most 96 atoms): from 37 s (1 face) to 2.8 min (12 faces) on 16 vCPUs, summing to 6.2 min.", "r²SCAN relaxation in a fixed cell, 2 runs (48 atoms, 25 k-points, spin-polarised, cell with vacuum, 5 steps): 2.4 to 3.4 min each on 16 vCPUs.", "r²SCAN relaxation in a fixed cell (64 atoms, 28 k-points, spin-polarised, cell with vacuum, 8 steps): 17 min on 32 vCPUs (Intel Xeon).", "r²SCAN single point, 6 runs (spin-polarised): from 3.4 min (16 atoms, 784 k-points) to 18 min (64 atoms, 50 k-points, cell with vacuum) on 16 vCPUs (Intel Xeon), summing to 43 min.", "Together these used 24 vCPU-hours.", "These runs were for 3 cuts of its faces together."]}}